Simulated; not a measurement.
{"formula": "V3Si", "space_group": "Pm-3n", "property": "Bader charges", "method": {"name": "r²SCAN, with Bader's analysis of the density", "program": "our DFT code", "known_error": "In our tests on over 100 crystals, our DFT code's and VASP's mean charges of an element differed by 0.01 e in the median, and by about 0.3 e at most, in perchlorates, where our DFT code's match a calculation with all the electrons."}, "notes": ["A Bader charge is not an oxidation state: in a salt it's usually smaller, and in an alloy it also counts how the atoms share the space.", "Our own script averages the atoms' charges, and gives any maximum of the density on a bond between two like atoms of a non-metal or metalloid to those atoms.", "Electrons between the atoms, as in an electride, count as an atom's unless the density has a maximum there."], "caution": "The crystal's structure or ground state is in some doubt; see the notes after the results.", "structure": {"cell": {"a": 4.677}, "sites": [["V", "6c", 0.25, 0, 0.5], ["Si", "2a", 0, 0, 0]], "relaxed_in": "r²SCAN", "starting_structure": "a measured one from the Crystallography Open Database"}, "values": {"mean_charges_e": {"V": 0.5, "Si": -1.49}, "mean_basin_volumes_Å3": {"V": 11.2, "Si": 17.6}}, "ground_state": {"method": "r²SCAN", "program": "our DFT code", "energy_above_hull_meV_per_atom": 0, "magnetic_order": "ferromagnetic", "kind_of_order_is_decided_in_this_method": false}, "notes_on_the_results": {"notes": ["The remaining notes are on the crystal's structure and ground state.", "The magnetic order is undecided, since the lowest states are too close to rank with confidence. DFT often gives a metal weak moments that the real one lacks, so this one's may not be real."]}, "run_times": {"this_property": ["Our DFT code, r²SCAN single point with Bader charges (8 atoms, 864 k-points, spin-polarised): 20 s on 4 vCPUs (AMD EPYC)."]}}